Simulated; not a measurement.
{"fragment": "Al(N(CH3)2)3Cl", "formula": "AlC6H18N3Cl", "face": "RuAl(110)", "about": "Part of a network of reactions for the thermal atomic layer deposition of RuAl on itself. The slab was cut from the crystal at rev-vdW-DF2's lattice (a = 2.993 Å), and is 6.3 Å thick, with its lowest 50% of atoms held and Al and Ru outermost. In rev-vdW-DF2 its surface energy is 42% above that of the lowest face that was tried, (100), at chemical potentials midway between those of the film's equilibria with its two neighbouring solids. In rev-vdW-DF2's tests of this slab with Cl, CO and an adatom, a finer k-mesh than the energies' moved an energy of adsorption by up to 0.007 eV (0.4%), a wider cell (where the site was the same) by 0.01 eV (0.6%), and more held layers by 0.05 eV (2.7%), where the percentages are of those energies' mean size. The clean slab has no moment in rev-vdW-DF2, but r²SCAN+rVV10 has a magnetic state that is 1 meV an atom lower, which isn't used.", "method": "Plane-wave PAW DFT. rev-vdW-DF2 made the structures and vibrations, from starts that learned potentials proposed, and r²SCAN+rVV10, optB88-vdW and RPBE are single points on those structures. optB88-vdW is close kin to rev-vdW-DF2, so their agreement shows little, and RPBE has no dispersion, so it binds large fragments too weakly. A star marks what is adsorbed. Each fragment is alone in its cell on a clean face, where a film that grows is crowded and rough. Energies are electronic, with no zero-point energy unless they say so. The slab is Al56Ru56, with its lowest 56 atoms held, in a cell of 1.77 nm² by 25 Å, with a dipole correction. Its k-mesh is 2×2 shifted for structures and 3×3 shifted for energies, which are extrapolated from a Gaussian smearing of 0.2 eV. Each energy had a search for lower electronic states. rev-vdW-DF2's also tested for a magnet, and the other methods have spin only where it found one. Free molecules and solids were relaxed in rev-vdW-DF2 too, in cells and meshes of their own, and each method has one cutoff for them and the slab. Atoms count as bonded within 1.22 times the sum of their covalent radii plus 0.1 Å, and hollows of different stacking aren't told apart. Wavenumbers are with the slab held still, so by the reduced mass the stretch of a bond to one of its atoms is too low, by up to about half where that atom is much the lighter.", "search": "The learned potential PET-MAD relaxed 112 starts, which were made by docking it at random sites. It then tried 96 changes to the lowest. Another learned potential relaxed 144 more starts. DFT relaxed 3 of the proposed structures.", "known_errors": ["Against 9 binding energies of H, O and small molecules on Ru, Rh and Ir, derived from measurements, the mean absolute error was 0.33 eV (29% of the mean size) in rev-vdW-DF2, 0.49 (43%) in r²SCAN+rVV10, 0.33 (29%) in optB88-vdW and 0.29 (25%) in RPBE. In rev-vdW-DF2, all of them were too strong. RPBE's error is mostly that of NH₃ and two alkanes, which it binds too weakly or not at all. In rev-vdW-DF2, 7 differences between them of over 0.2 eV (0.61 on average) were 25% off, and 100% had the right sign. So rev-vdW-DF2 missed our pass mark (0.2 eV and 25%, with differences under 50% off and 85% right in sign). Trends between faces are barely tested. No measured case had a halogen, a precursor or a large ligand, or was on Mo or a compound.", "In all 26 whole reactions that were checked against tabulated enthalpies (of metal halides, carbonyls and RuO₄), all four methods put the way from the gaseous precursor to the film too far uphill, by a mean 1.6 to 1.9 eV a molecule (47% to 57% of the mean size). Their spread doesn't show this error, and how it's shared among the steps is unknown.", "A random 75 early fragments were searched again, about three times as hard and from another seed. In rev-vdW-DF2 that found a state over 0.1 eV lower (3% of a mean formation energy) in 6 of them, by at most 0.8 eV. The larger ones among them had had about 50 to 65 starts on PET-MAD, where later ones have 112."], "first_starts_that_became_something_else_on_PET-MAD": {"Al(N(CH3)2)3* + Cl*": 42, "Al(N(CH3)2)2Cl* + N(CH3)2*": 8}, "formation_energy_eV": {"reaction": "Al(solid) + 6 CH4(g) + 3 NH3(g) + HCl(g) → Al(N(CH3)2)3Cl* + 8 H2(g)", "rev-vdW-DF2": 0.92, "r²SCAN+rVV10": 1.2, "optB88-vdW": 0.48, "RPBE": 5.31, "range": "4.83 eV, 244% of their mean size (0.72 eV without RPBE)", "signs": "agree"}, "in_rev-vdW-DF2": {"bonded": "Al to 1 Al and 2 Ru; N to 1 Ru (×2); N to 1 Al", "bonds_to_the_slab_Å": {"Al1–Al(s)": [3.02], "Al1–Ru(s)": [3.13, 3.13], "N6–Ru(s)": [2.24], "N15–Ru(s)": [2.24], "N24–Al(s)": [2.1]}, "own_bonds_Å": {"Al1–N6": 1.93, "C2–N6": 1.49, "N6–C7": 1.49, "Al1–N15": 1.93, "C11–N15": 1.49, "N15–C16": 1.49, "Al1–N24": 1.94, "C20–N24": 1.48, "N24–C25": 1.48, "Al1–Cl29": 2.19}, "bader_charge_e": -0.62, "bader_charges_e": {"Al1": 2.41, "C2": 0.29, "N6": -1.26, "C7": 0.28, "C11": 0.28, "N15": -1.26, "C16": 0.29, "C20": 0.27, "N24": -1.47, "C25": 0.28, "Cl29": -0.82}, "work_function_eV": {"clean": 4.91, "with_it": 4.62}, "d_band_centre_of_the_bonded_atoms_when_clean_eV": -0.83, "largest_move_of_a_slab_atom_Å": 0.22, "wavenumbers_cm-1": "57 62 74 97 117 119 127 169 172 188 194 199 207 208 212 237 244 248 249 261 279 316 332 372 415 424 428 444 479 497 553 577 588 883 883 892 973 978 993 1031 1059 1066 1068 1073 1074 1089 1118 1122 1175 1176 1184 1330 1356 1371 1377 1379 1398 1398 1401 1406 1421 1423 1426 1429 1435 1444 1445 1449 1456 2610 2614 2847 2855 2881 2883 2920 2921 2927 2929 2933 2935 3018 3046 3062 3065 3091 3092", "poses_and_their_eV_above_it_on_the_structures_mesh": [["Al to 1 Al and 2 Ru; N to 1 Ru (×2); N to 1 Al", 0.0], ["Al to 1 Al and 1 Ru; N to 1 Ru (×3)", 0.22], ["N to 1 Ru; N to 1 Al; Cl to 1 Ru", 0.28]], "structure_Å": "Al1 0.00 0.00 2.79; C2 -2.51 -1.44 2.99; H3 -3.55 -1.52 2.61; H4 -2.00 -2.36 2.72; H5 -2.54 -1.36 4.09; N6 -1.88 -0.23 2.40; C7 -2.71 0.88 2.93; H8 -2.58 0.96 4.03; H9 -2.48 1.84 2.46; H10 -3.78 0.67 2.73; C11 0.01 2.84 2.93; H12 -0.97 2.90 2.45; H13 -0.11 2.74 4.02; H14 0.53 3.79 2.72; N15 0.82 1.70 2.40; C16 2.16 1.94 3.01; H17 2.89 1.18 2.73; H18 2.55 2.91 2.65; H19 2.08 1.97 4.11; C20 0.61 -2.85 2.61; H21 1.24 -3.63 2.09; H22 -0.44 -3.01 2.36; H23 0.75 -3.03 3.69; N24 1.08 -1.50 2.22; C25 2.50 -1.47 2.61; H26 2.63 -1.67 3.69; H27 2.98 -0.52 2.38; H28 3.06 -2.30 2.09; Cl29 0.10 -0.14 4.97; Al(s) 0.86 -1.19 0.15; Ru(s) 0.89 1.47 0.17; Ru(s) -1.67 -0.34 0.17"}, "run_times": ["a search for a fragment's poses with the learned potential PET-MAD (141 atoms): 1,082 s on 16 vCPUs (Intel Xeon).", "relaxations with a learned potential, and not DFT (141 atoms): 28 s on one shared H100.", "rev-vdW-DF2 relaxation of a slab, 4 runs (112 to 141 atoms): 59 to 925 s each on 16 vCPUs (AMD EPYC, Intel Xeon).", "rev-vdW-DF2 single point on a slab, with a search for lower electronic states, 3 runs (112 to 141 atoms): 43 to 1,091 s each on 16 vCPUs (AMD EPYC, Intel Xeon).", "r²SCAN+rVV10 single point on a slab, with a search for lower electronic states, 2 runs (112 to 141 atoms): 177 to 211 s each on 16 vCPUs (AMD EPYC).", "optB88-vdW single point on a slab, with a search for lower electronic states, 2 runs (112 to 141 atoms): 122 to 302 s each on 16 vCPUs (AMD EPYC, Intel Xeon).", "RPBE single point on a slab, with a search for lower electronic states, 2 runs (112 to 141 atoms): 69 to 77 s each on 16 vCPUs (AMD EPYC).", "rev-vdW-DF2 force constants of an adsorbate by finite differences in the DFT code, 5 runs (141 atoms): 1,240 to 2,098 s each on 16 vCPUs (AMD EPYC, Intel Xeon)."]}